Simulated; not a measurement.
{"formula": "GaOF", "space_group": "P4_12_12", "property": "lattice thermal conductivity", "of": {"temperature_K": 600}, "method": {"name": "the phonons' Boltzmann equation with three-phonon, four-phonon and isotope scattering, and wave-like tunnelling between branches, on forces from r²SCAN", "program": "The DFT code, phono3py 4.13 and FourPhonon 1.3, with our own scripts for the force constants", "known_error": "In our test of r²SCAN near 300 K on 7 crystals with such strongly damped phonons, it was typically a factor of 1.4 from the measured value, and mostly too low."}, "notes": ["The crystal is taken as perfectly ordered, and any mixing of its elements on one kind of site, as in a solid solution, would usually lower the conductivity, and greatly if their masses differ widely.", "The conductivity is a mean over directions, for the perfect lattice as it is at 0 K, whether or not that survives to this temperature.", "The force constants were fitted to the forces in 118 randomly displaced supercells, with Born charges found by perturbation theory with r²SCAN.", "The strongest bonds set the cubic forces' share, which says little of a loosely held atom.", "The carriers' medians are weighted by the heat that each mode carries, and that of the free path needn't be the product of the other two. These medians follow whichever modes still carry the heat, so more scattering can raise them.", "The carriers' speed along a direction is only its part that way, and the figures that name no direction are of the mean.", "Branches are counted from the lowest at each wavevector.", "The phonons' mesh has 729 wavevectors, and a listed mode's share of the heat is that of all its equivalent wavevectors together. The modes nearest Γ also stand for the longer waves that the mesh misses, so their shares, and those of the lowest frequencies, depend on the mesh.", "Tunnelling between branches is in the conductivity, and is left out of the shares of the heat and of the medians.", "Wavevectors q are in the reciprocal axes of the conventional cell.", "The remaining notes are on the crystal's structure and ground state.", "The gap in r²SCAN is typically 20 to 30% too narrow, by our tests."], "caution": "Some of these results are doubtful; see the notes after them.", "structure": {"cell": {"a": 4.886, "c": 5.604}, "sites": [["Ga", "4a", 0.0648, 0.0648, 0], ["O", "4a", 0.3328, 0.3328, 0], ["F", "4a", 0.6895, 0.6895, 0]], "relaxed_in": "r²SCAN", "starting_structure": "a calculated one, made by putting other elements into a structure from the Materials Project or the Crystallography Open Database and relaxing it with the learned potential PET-OMat"}, "values": {"conductivity_W_per_m_K": 4.8, "conductivity_by_axis_W_per_m_K": {"a": 2.9, "b": 2.9, "c": 8.5}, "isotopically_pure_conductivity_W_per_m_K": 4.8, "conductivity_in_100_nm_grains_W_per_m_K": 3.8, "conductivity_by_axis_within_one_100_nm_grain_W_per_m_K": {"a": 2.4, "b": 2.4, "c": 6.8}, "frequency_below_which_heat_is_carried_in_100_nm_grains_cm-1": {"50%": 91, "90%": 258}, "percent_of_heat_by_the_lowest_three_branches_in_100_nm_grains": 60, "lattice_thermal_diffusivity_mm2_per_s": 1.4, "isochoric_heat_capacity_MJ_per_m3_K": 3.44, "heat_carriers": {"median_free_path_nm": 13, "median_speed_km_per_s": 2.9, "median_lifetime_ps": 3.7, "percent_of_heat_capacity_that_carries_half_the_heat": 1.2}, "heat_carriers_along_the_best_direction": {"median_speed_km_per_s": 3.0, "median_lifetime_ps": 3.2, "percent_of_heat_capacity_that_carries_half_the_heat": 0.75}, "heat_carriers_along_the_worst_direction": {"median_speed_km_per_s": 1.8, "median_lifetime_ps": 4.3, "percent_of_heat_capacity_that_carries_half_the_heat": 0.54}, "frequency_below_which_heat_is_carried_cm-1": {"50%": 74, "90%": 221}, "percent_of_heat_by_frequency_cm-1": {"0 to 50": 27, "50 to 100": 35, "100 to 150": 18, "150 to 200": 8, "200 to 250": 3, "250 to 300": 3, "300 to 350": 2, "over 350": 4}, "percent_of_heat_by_branch": {"1": 19, "2": 22, "3": 27, "4": 10, "5": 2, "6": 2, "7 to 36": 18}, "modes_that_carry_the_most_heat": [{"branch": 3, "at": "q = (1/9, 0, 1/9)", "equivalent_wavevectors": 8, "frequency_cm-1": 67, "speed_km_per_s": 7.2, "lifetime_ps": 9.3, "percent_of_heat": 6.1}, {"branch": 3, "at": "q = (0, 0, 1/9)", "equivalent_wavevectors": 2, "frequency_cm-1": 54, "speed_km_per_s": 8.0, "lifetime_ps": 23, "percent_of_heat": 4.8}, {"branch": 2, "at": "q = (1/9, 0, 0)", "equivalent_wavevectors": 4, "frequency_cm-1": 25, "speed_km_per_s": 3.3, "lifetime_ps": 46, "percent_of_heat": 3.9}, {"branch": 3, "at": "q = (1/9, 1/9, 1/9)", "equivalent_wavevectors": 8, "frequency_cm-1": 76, "speed_km_per_s": 6.6, "lifetime_ps": 5.5, "percent_of_heat": 2.8}, {"branch": 3, "at": "q = (1/9, 0, 0)", "equivalent_wavevectors": 4, "frequency_cm-1": 32, "speed_km_per_s": 4.2, "lifetime_ps": 18, "percent_of_heat": 2.6}, {"branch": 3, "at": "q = (2/9, 1/9, 1/9)", "equivalent_wavevectors": 16, "frequency_cm-1": 94, "speed_km_per_s": 5.4, "lifetime_ps": 3.2, "percent_of_heat": 1.8}, {"branch": 1, "at": "q = (0, 0, 1/9)", "equivalent_wavevectors": 2, "frequency_cm-1": 21, "speed_km_per_s": 3.3, "lifetime_ps": 48, "percent_of_heat": 1.8}, {"branch": 2, "at": "q = (0, 0, 1/9)", "equivalent_wavevectors": 2, "frequency_cm-1": 23, "speed_km_per_s": 3.3, "lifetime_ps": 46, "percent_of_heat": 1.6}], "heat_capacity_weighted_anharmonic_linewidth_percent_of_frequency": 4.1, "cubic_forces_at_classical_thermal_displacements_percent_of_harmonic": 22, "four_phonon_percent_of_heat_carrying_phonons_scattering": 14, "tunnelling_percent_of_conductivity": 12}, "ground_state": {"method": "r²SCAN", "program": "dft", "energy_above_hull_meV_per_atom": 14, "magnetic_order": "none"}, "notes_on_the_results": {"notes": ["The conductivity would be 15% higher without four-phonon scattering, and 1% lower in the relaxation-time approximation.", "Our own correction for the longest sound waves, which phono3py's mesh samples poorly, gives 10% of the conductivity.", "The grains' walls are taken to scatter every phonon. The conductivity in grains includes 0.57 W/(m K) of tunnelling, which was calculated again with the walls' scattering added to the modes' widths. The values by axis within one grain include tunnelling.", "Tunnelling isn't calculated again for the mean values without four-phonon scattering and with one isotope of each element, but is held at 0.57 W/(m K).", "By the fitted force constants, the lowest optical mode at Γ is 83 cm⁻¹, moving the atoms mostly perpendicular to c, with 55% of its kinetic energy on F, 23% on O and 22% on Ga; and the lowest mode of the waves that double the cell, at R, is 77 cm⁻¹, moving the atoms mostly perpendicular to c, with 77% of its kinetic energy on Ga and 14% on F. A mode can be low because its atoms are heavy, so these shares needn't show which atom is held most loosely.", "At 600 K its phonons are strongly damped. Heat then also shifts their frequencies, which is left out, and can change the value by a third or more.", "A separate calculation of its harmonic spectrum, by frozen waves, found no imaginary mode at its own wavevectors."]}, "run_times": {"this_property": ["Drawing of randomly displaced supercells: 1 s on 4 vCPUs (AMD EPYC).", "r²SCAN single point, 40 runs: from 5 s (60 atoms, 2×2×2 k-mesh) to 11 s (60 atoms, 12 k-points) on 16 vCPUs (AMD EPYC), summing to 5.3 min.", "r²SCAN single point, 82 runs: from 9 s (48 atoms, 4 k-points) to 26 s (60 atoms, 6 k-points) on 4 vCPUs (AMD EPYC), summing to 21 min.", "r²SCAN DFPT permittivity and Born charges with their ground state (12 atoms, 64 k-points, further k-points of its own for the field's response): 3 s on one H100 GPU.", "phono3py and FourPhonon, phonon Boltzmann transport with three-phonon scattering and randomly sampled four-phonon processes, after a fit of force constants to given forces (12 atoms, 729 three-phonon q-points): 2.5 min on 16 vCPUs (AMD EPYC).", "Together these used 3.5 vCPU-hours and 3 s of an H100."]}}